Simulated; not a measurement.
{"formula": "LiNiIrO4", "space_group": "Imma", "property": "relaxed structure and formation energy", "method": {"name": "r²SCAN+U (U = 2.4 eV on Ni)", "program": "dft", "known_error": "On oxides and halides with a U in our tests, it missed measured formation enthalpies by 0.03 eV per atom and volumes by 1% on average. Its competing phases and elements may have used any of our builds. Put on one zero, their energies agreed within 0.13 meV per atom in nine of ten, but about one magnetic run in fifty ended in another state."}, "notes": ["A learned potential took the relaxation's first steps, and DFT finished it. No distortion of lower symmetry was looked for, except any that an order of spins or orbitals brings, so the crystal may be unstable against one.", "The values with spin–orbit coupling rest on a further run, with no atom moved and the spins started along c. All the others leave it out.", "The hull is built from a list of measured and predicted phases of these elements, in the same method. Most of those were relaxed by a learned potential and then loosely by DFT, which in a few left the potential's cell as it was.", "The energies of the metals with a U, and of O₂, F₂ and Cl₂, each have a shift that is fitted to measured formation enthalpies.", "A label such as O1 counts that element's sites, in the structure's order.", "The formation energy is relative to bcc Li, Ni's fitted energy, fcc Ir and O₂'s fitted energy.", "Our list of phases has no other structure of this formula, so none was compared.", "With spin–orbit coupling a gap in r²SCAN+U is usually too narrow, so it needn't be nearer the real one than the gap without.", "The magnetic orders were compared without spin–orbit coupling, which is strong on Ir, and can change which is lowest.", "r²SCAN+U can choose the wrong magnetic order, or give one to a crystal that really has none."], "caution": "Some of these results are doubtful; see the notes after them.", "structure": {"cell": {"a": 5.86, "b": 6.16, "c": 8.386}, "sites": [["Li", "4e", 0, 0.25, 0.6361], ["Ni", "4c", 0.25, 0.25, 0.25], ["Ir", "4a", 0, 0, 0], ["O", "8h", 0, 0.0268, 0.2279], ["O", "8i", 0.2203, 0.25, 0.9987]], "relaxed_in": "r²SCAN+U (U = 2.4 eV on Ni)", "before_relaxation": {"source": "a calculated one from the Alexandria database", "space_group": "Imma", "cell": {"a": 5.933, "b": 6.213, "c": 8.507}, "sites": [["Li", "4e", 0, 0.25, 0.6372], ["Ni", "4c", 0.25, 0.25, 0.25], ["Ir", "4a", 0, 0, 0], ["O", "8h", 0, 0.0264, 0.2281], ["O", "8i", 0.2198, 0.25, 0.9991]]}}, "values": {"formation_energy_eV_per_atom": -1.323, "energy_above_hull_meV_per_atom": 24, "band_gap_eV": 0.18, "gap_is_direct": false, "least_direct_gap_eV": 0.25, "density_g_per_cm3": 7.06, "volume_Å3_per_atom": 10.81, "magnetic_order": "ferrimagnetic", "kind_of_order_is_decided_in_this_method": true, "net_moment_μB_per_formula_unit": 0.0, "formation_energy_with_spin_orbit_eV_per_atom": -1.331, "band_gap_with_spin_orbit_eV": 0.0, "dimensions_of_bonding": 3, "is_polar": false, "nearest_neighbours_Å": {"Ir–O": 1.92, "Li–O": 1.99, "Ni–O": 2.02}, "neighbours": {"Li": "4 O (2 at 1.99 and 2 at 2.05 Å) [LiO₄ tetrahedron]", "Ni": "6 O (4 at 2.02 and 2 at 2.11 Å) [NiO₆ octahedron, angles 81 to 99°]", "Ir": "6 O (2 at 1.92 and 4 at 2.01 Å) [IrO₆ octahedron, angles 80 to 100°]", "O1": "1 Ir at 1.92 Å, 2 Ni at 2.02 Å and 1 Li at 2.05 Å", "O2": "1 Li at 1.99 Å, 2 Ir at 2.01 Å and 1 Ni at 2.11 Å"}, "shortest_distances_of_other_pairs_Å": {"Ni–Ni": 2.93, "Ni–Ir": 2.99, "Ir–Ir": 3.08, "Li–Ir": 3.42, "Li–Li": 3.5, "Li–Ni": 3.54}, "lowest_mixture_of_other_formulas": [{"formula": "Li4NiIrO6", "space_group": "C2", "share_of_atoms": 0.429, "formation_energy_eV_per_atom": -1.682, "structure_is_from": "OQMD"}, {"formula": "NiIr2O6", "space_group": "P4_2/mnm", "share_of_atoms": 0.321, "formation_energy_eV_per_atom": -1.053, "structure_is_by_analogy": true}, {"formula": "NiO", "space_group": "Fm-3m", "share_of_atoms": 0.143, "formation_energy_eV_per_atom": -1.234, "structure_is_from": "the Materials Project"}, {"formula": "IrO2", "space_group": "P4_2/mnm", "share_of_atoms": 0.107, "formation_energy_eV_per_atom": -1.048, "structure_is_from": "the Materials Project"}], "energy_above_that_mixture_meV_per_atom": 24}, "notes_on_the_results": {"notes": ["Through its 4 O, Li shares corners with 6 Ni and 6 Ir. Through its 6 O, Ni shares edges with 2 Ni and 4 Ir, and corners with 6 Li. Through its 6 O, Ir shares edges with 4 Ni and 2 Ir, and corners with 6 Li.", "Occupations of the d shells' natural orbitals, out of 1 for each spin, with U = 2.4 eV on Ni: Ni, majority 1.00 × 3, 0.99, 0.93 and minority 1.00 × 3, 0.19, 0.15.", "The electrons with a U may settle in several states, and this is the lowest that a search found in this cell.", "The band gap runs from the top of the valence bands at the zone-boundary point k = (0, 0, 1) in the spin of the negative moments to the bottom of the conduction bands at the zone-boundary point k = (0, 0, 1) in the other. The least direct gap within one spin lies at the zone-boundary point k = (0, 0, 1). Here k is in the reciprocal axes of the conventional cell.", "With spin–orbit coupling it has no gap, as the valence and conduction bands, of both spins together, overlap by at least 0.03 eV.", "The crystal has moments on Ir, which has no U, and in our tests on such compounds so narrow a gap in r²SCAN+U was typically a seventh of HSE06's."]}, "run_times": {"relaxation_and_ground_state": ["The learned potential PET-OMat, first guess at the structure, which DFT may not use (14 atoms): 11 s on 4 vCPUs (AMD EPYC).", "r²SCAN+U single point, 7 runs (14 atoms): from 12 s (45 k-points, spin-polarised, light settings) to 23 s (192 k-points, spin-polarised, light settings) on 4 vCPUs (Intel Xeon), summing to 1.9 min.", "r²SCAN+U single point, 11 runs (spin-polarised): from 10 s to 27 s (both of those: 28 atoms, 96 k-points, light settings) on 16 vCPUs, summing to 3.3 min.", "r²SCAN+U search for the lowest filling of the orbitals, 2 runs (14 atoms, 16 k-points, spin-polarised, light settings): 10 to 98 s each on 4 vCPUs (Intel Xeon).", "r²SCAN+U relaxation, 3 runs (14 atoms): from 12 s (5×5×5 k-mesh, spin-polarised, 7 steps) to 36 s (288 k-points, 9 steps) on 16 vCPUs (Intel Xeon), summing to 77 s.", "r²SCAN+U single point with band energies, 3 runs (14 atoms, 288 k-points, spin-polarised): from 9 s (bands at 154 k-points) to 22 s (bands at 18 k-points) on 16 vCPUs, summing to 44 s.", "r²SCAN+U single point with band energies (14 atoms, 72 k-points, bands at 18 k-points, spin-polarised): 16 s on 4 vCPUs (Intel Xeon).", "r²SCAN+U+SOC single point with band energies, 2 runs (14 atoms, 72 k-points): 26 s (bands at 18 k-points) and 37 s (with a search for the band edges over many further k-points) on 16 vCPUs (Intel Xeon).", "Together these used 2.0 vCPU-hours."]}}